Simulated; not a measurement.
{"property": "core-level binding energies and their shifts (XPS)", "surface": "amorphous Al₂O₃ with 7.2 OH per nm²", "species": "Hf(OMe)4 (tetramethoxohafnium), adsorbed whole. Its Hf is bonded to 3 O of the surface; 2 of its O are each bonded to 1 Al of the surface. It accepts 1 hydrogen bond. Within the slab 1 Al–O and 1 O–H bonds opened and 1 O–H and 1 Al–O bonds formed.", "structure_from": "r²SCAN+rVV10 in our DFT code relaxed it, after a search with a learned potential. It's the lowest structure found in which the adsorbate stays whole, and its reactions, which may lead lower, weren't searched for. In that functional it lies at -2.99 eV from the clean slab and the free adsorbate.", "series": ["Core levels after adsorption of compounds of Hf on amorphous Al₂O₃ with 7.2 OH per nm², changing the ligands", "Core levels after adsorption of Hf(OMe)4 on hydroxylated amorphous oxides, changing the oxide"], "slab": "The slab was cut from a glass that the learned potential PET-MAD-S 1.6 quenched from the melt, and that r²SCAN+rVV10 relaxed to zero stress. Its lower part is held, and carries three split water molecules. That potential placed the water, and annealed the slab, and r²SCAN+rVV10 then chose among several forms. Here its cell has 36 Al, 65 O, 26 H, Hf and 4 C in all, on 1.11 nm², which makes 0.90 of the added species per nm². This is one patch of 1.1 nm² of one glass, whose sites differ from each other and from other patches'. The clean face is metastable, as a rearranged form of a slab of 111 atoms lies about 1.0 eV lower in r²SCAN+rVV10.", "definition": "A binding energy is the energy that takes one electron out of that atom's core shell, with the other electrons relaxed and the nuclei held, as in the main line of an X-ray photoelectron spectrum (XPS). It counts from the clean face's vacuum level, with the substrate's own lines held where they are on the clean face, as spectra are aligned in practice. A measured spectrum counts from the sample's Fermi level, and so lies several eV lower, so it's the distances between the lines here, the substrate's included, that compare with one. A shift is this line less the other, so that a positive one is a higher binding energy. Its initial-state part is the change in the depth of the shell's Kohn–Sham level without a hole, and its final-state part is the rest, which is negative where the hole is better screened. Satellites, multiplets and vibrations are left out.", "method": "Plane-wave PAW DFT in VASP 6.6.1, in r²SCAN, HSE06 and PBEsol, all on that one structure, with a cutoff of 450 eV, real-space projectors, Gaussian smearing of 0.05 eV, the Γ point, and the Coulomb kernel cut off across the vacuum. The PAW files are Al_GW, O, H, Hf_sv_GW and C. Each energy is the difference of two self-consistent total energies, with and without the hole (ΔSCF). The hole is spherical and has no spin, and the rest of the core is frozen. The runs have no spin. The electron leaves the slab. Our own classical correction turns the thin slab, with a hole in every cell, into a thick solid with one hole. It treats the hole as a charge in a layered dielectric (after Komsa and Pasquarello, Phys. Rev. Lett. 110, 095505, 2013), whose permittivity is the slab's own answer to a field in r²SCAN. With a hole the bands' fillings are held, with few or no empty bands, so VASP's warnings of too few bands and of their order are expected. The energy is minimised until a step gains under 3 meV, or for at most 16 steps (twice, if those still gain over 30), in PBEsol from the ground state's orbitals, and then in each other functional from the last one's. That aims at the state which grows out of the ground state, though where the hole pulls an empty level down, electrons can drift into it. Charges are Bader's, from critic2, and count the hole's own. They're only a rough guide to a shift, since a hole makes its atom's basin swell, and the border between two atoms of one element moves easily. So a species' gain of Bader electrons overstates what the hole draws from the slab, most of all where its atom is bonded to the surface. A bond here is a distance within about 0.4 Å of the sum of two covalent radii.", "scale": "The calculation gives only differences, so each functional is made to match one measured line of each element, which no shift depends on: Hf 4f7/2 at 14.2 eV from the Fermi level in hafnium (as given by the X-Ray Data Booklet), with HSE06 made to match r²SCAN on HfCl4 gas instead; O 1s at 539.9 eV in H2O gas (as given by Ozaki et al., 2016); C 1s at 290.84 eV in CH4 gas (as given by Wang and Chong, 2025); Al 2p3/2 at 72.7 eV from the Fermi level in aluminium (as given by Preobrajenski et al., 2021), with HSE06 made to match r²SCAN on AlCl3 gas instead. ", "known_errors": "Our lab check was on OH, water and small molecules on oxides, half of them on TiO₂. r²SCAN missed 14 measured shifts between two lines of one element in one sample by 0.30 eV on average, or 11% of their mean size (HSE06 by 0.31 eV and PBEsol by 0.29 eV), and by 1.1 at most, and had the right sign in 14 of the 14 of 0.2 eV or more. It missed 4 distances between lines of unlike elements by 0.34 eV on average, or 0.16% (HSE06 by 0.26 eV and PBEsol by 0.53 eV), and by 0.5 at most. That met our own marks. It had no case like this one, with such a species on this sort of substrate, so these values' errors may be larger. A transition metal's own line in a compound is less sure: r²SCAN missed 6 measured shifts of Ti, Cr, Fe and Co between gases by 0.45 eV on average, or 18% (HSE06 by 0.30 eV). The scale of Hf and Al is set in a metallic crystal, and carries over to other materials less well. On such scales r²SCAN's binding energies of gases were off from measurements by -0.1 to +0.1 eV for Sn, -1.2 to -0.3 eV for Ti, -1.1 to -0.3 eV for Cr, +0.3 to +0.4 eV for Fe and +0.2 to +0.9 eV for Co (at most 0.3%), and no other element was tested. A distance between such a line and another element's has that error too, and shifts between like compounds should be surer. On the molecules by which we chose the PAW files, r²SCAN's shifts differed on average from those of all-electron PySCF, whose whole core relaxes, by 0.04 eV for Hf (2%; 3 molecules; 0.25 eV in the final-state part alone), 0.03 eV for O (2%; 8 molecules; 0.05 eV in the final-state part alone), 0.05 eV for C (1%; 10 molecules; 0.03 eV in the final-state part alone) and 0.15 eV for Al (6%; 6 molecules; 0.09 eV in the final-state part alone). In tests on a few insulators and semiconductors, a line moved by 0.03 eV on average and 0.16 at most with the holes twice as far apart, at the same coverage (21 holes, in PBEsol); by 0.03 eV on average and 0.10 at most with a thicker slab (9 holes, in PBEsol); by 0.01 eV on average and 0.08 at most with a finer k-mesh (15 holes, in PBEsol); by 0.03 eV on average and 0.13 at most with a cutoff of 600 eV and exact projectors (9 holes, in r²SCAN). Between our thin slabs of one compound, the distance of the substrate's own lines from each other varies by up to about 0.4 eV (0.7 in SrTiO₃). No shift of a surface species from a free molecule was checked against measurements, and such a one also has the error of the face's vacuum level. The lines are for this coverage, and include the field of the species in the other cells. In three PBEsol tests outside metals, a quarter of the coverage moved a line by 0.14 to 0.37 eV, or 14 to 27% of the species' change to the vacuum level. A line also depends on its structure: bonds 0.02 Å shorter moved one molecule's Hf 4f by 0.22 eV.", "doubts_on_the_structure": ["It counts as whole, but has 1 Hf–O bond stretched by over 18%, and so has gone part of the way to a reaction."], "not_calculated": "The lines of 4 further sorts of atom in or beside the species.", "substrate": {"about": "Its own lines are of a hole on one atom near the clean slab's middle, which is only 5 Å under its outermost atoms, moved by their initial-state shifts to the mean of that element's atoms there.", "binding_energy_eV": {"Al 2p3/2": {"r²SCAN": 79.2, "HSE06": 79.16, "PBEsol": 78.93}, "O 1s": {"r²SCAN": 536.03, "HSE06": 535.99, "PBEsol": 536.04}}, "standard_deviation_of_those_atoms'_levels_in_r²SCAN_eV": {"Al": 0.38, "O": 0.44}, "electronic_permittivity_in_the_slab's_middle_in_r²SCAN": 2.8, "change_of_the_vacuum_level_from_the_clean_face's_in_r²SCAN_eV": -0.39}, "lines": [{"line": "Hf 4f7/2", "atom": "Hf1", "which_is": "Hf in Hf(OMe)4, bonded to 4 O, and to 3 O of the surface", "atoms_like_it_with_itself": 1, "bond_lengths_ang": {"O": [1.94, 2.02, 2.23, 2.33], "surface O": [2.19, 2.26, 2.37]}, "height_over_the_clean_face's_outermost_heavy_atom_ang": -0.1, "binding_energy_eV": {"r²SCAN": 21.7, "HSE06": 21.76, "PBEsol": 21.27}, "shifts": [{"from": "free Hf(OMe)4's Hf bonded to 4 O", "eV": {"r²SCAN": 0.17, "HSE06": 0.21, "PBEsol": 0.07}, "initial-state_part_in_r²SCAN_eV": 1.22, "final-state_part_in_r²SCAN_eV": -1.05}], "in_r²SCAN": {"bader_charge_without_and_with_the_hole_e": [2.65, 2.76], "species'_gain_of_bader_electrons_with_the_hole": 0.32, "correction_for_the_hole's_images_already_included_eV": 3.06}}, {"line": "O 1s", "atom": "O2", "which_is": "O in Hf(OMe)4, bonded to C and Hf, and to Al of the surface", "atoms_like_it_with_itself": 1, "bond_lengths_ang": {"C": [1.42], "Hf": [2.33], "surface Al": [1.85]}, "height_over_the_clean_face's_outermost_heavy_atom_ang": 0.0, "binding_energy_eV": {"r²SCAN": 536.57, "HSE06": 536.58, "PBEsol": 536.64}, "shifts": [{"from": "the substrate's own line", "eV": {"r²SCAN": 0.54, "HSE06": 0.59, "PBEsol": 0.6}, "initial-state_part_in_r²SCAN_eV": 0.28, "final-state_part_in_r²SCAN_eV": 0.26}, {"from": "free Hf(OMe)4's O bonded to C and Hf", "eV": {"r²SCAN": -0.32, "HSE06": -0.3, "PBEsol": -0.37}, "initial-state_part_in_r²SCAN_eV": 0.33, "final-state_part_in_r²SCAN_eV": -0.65}], "in_r²SCAN": {"bader_charge_without_and_with_the_hole_e": [-1.35, -0.78], "species'_gain_of_bader_electrons_with_the_hole": 0.15, "correction_for_the_hole's_images_already_included_eV": 3.03}}, {"line": "O 1s", "atom": "O3", "which_is": "O in Hf(OMe)4, bonded to C and Hf, and to Al of the surface", "atoms_like_it_with_itself": 1, "bond_lengths_ang": {"C": [1.42], "Hf": [2.23], "surface Al": [1.78]}, "height_over_the_clean_face's_outermost_heavy_atom_ang": -0.3, "binding_energy_eV": {"r²SCAN": 537.1, "HSE06": 537.1, "PBEsol": 537.15}, "shifts": [{"from": "the substrate's own line", "eV": {"r²SCAN": 1.07, "HSE06": 1.11, "PBEsol": 1.11}, "initial-state_part_in_r²SCAN_eV": 0.8, "final-state_part_in_r²SCAN_eV": 0.27}, {"from": "free Hf(OMe)4's O bonded to C and Hf", "eV": {"r²SCAN": 0.21, "HSE06": 0.23, "PBEsol": 0.15}, "initial-state_part_in_r²SCAN_eV": 0.85, "final-state_part_in_r²SCAN_eV": -0.64}], "in_r²SCAN": {"bader_charge_without_and_with_the_hole_e": [-1.36, -0.78], "species'_gain_of_bader_electrons_with_the_hole": 0.14, "correction_for_the_hole's_images_already_included_eV": 3.0}}, {"line": "C 1s", "atom": "C4", "which_is": "C in Hf(OMe)4, bonded to 3 H and O", "atoms_like_it_with_itself": 4, "bond_lengths_ang": {"H": [1.1, 1.1, 1.1], "O": [1.4]}, "height_over_the_clean_face's_outermost_heavy_atom_ang": 3.1, "binding_energy_eV": {"r²SCAN": 291.34, "HSE06": 291.37, "PBEsol": 291.27}, "shifts": [{"from": "free Hf(OMe)4's C bonded to 3 H and O", "eV": {"r²SCAN": -0.63, "HSE06": -0.64, "PBEsol": -0.66}, "initial-state_part_in_r²SCAN_eV": 0.2, "final-state_part_in_r²SCAN_eV": -0.83}], "in_r²SCAN": {"bader_charge_without_and_with_the_hole_e": [0.52, -0.55], "species'_gain_of_bader_electrons_with_the_hole": 0.15, "range_of_the_like_atoms'_initial-state_shifts_from_this_one_eV": [-0.3, 0.19], "correction_for_the_hole's_images_already_included_eV": 3.38}}, {"line": "O 1s", "atom": "O5", "which_is": "O in Hf(OMe)4, bonded to C and Hf", "atoms_like_it_with_itself": 2, "bond_lengths_ang": {"C": [1.41], "Hf": [2.02]}, "hydrogen_bonds": ["accepted from O, 2.26 Å from the H"], "height_over_the_clean_face's_outermost_heavy_atom_ang": 0.7, "binding_energy_eV": {"r²SCAN": 535.79, "HSE06": 535.76, "PBEsol": 535.92}, "shifts": [{"from": "the substrate's own line", "eV": {"r²SCAN": -0.24, "HSE06": -0.23, "PBEsol": -0.13}, "initial-state_part_in_r²SCAN_eV": -0.19, "final-state_part_in_r²SCAN_eV": -0.05}, {"from": "free Hf(OMe)4's O bonded to C and Hf", "eV": {"r²SCAN": -1.09, "HSE06": -1.11, "PBEsol": -1.09}, "initial-state_part_in_r²SCAN_eV": -0.14, "final-state_part_in_r²SCAN_eV": -0.95}], "in_r²SCAN": {"bader_charge_without_and_with_the_hole_e": [-1.22, -0.71], "species'_gain_of_bader_electrons_with_the_hole": 0.16, "range_of_the_like_atoms'_initial-state_shifts_from_this_one_eV": [0.0, 0.21], "correction_for_the_hole's_images_already_included_eV": 3.11}}, {"line": "O 1s", "atom": "O6", "which_is": "surface O bonded to H and 2 Al, and to Hf of the species", "atoms_like_it_with_itself": 1, "bond_lengths_ang": {"H": [0.99], "Al": [1.83, 1.93], "species Hf": [2.26]}, "hydrogen_bonds": ["donated to O, 1.79 Å from the H"], "height_over_the_clean_face's_outermost_heavy_atom_ang": -1.5, "binding_energy_eV": {"r²SCAN": 537.44, "HSE06": 537.44, "PBEsol": 537.4}, "shifts": [{"from": "the substrate's own line", "eV": {"r²SCAN": 1.41, "HSE06": 1.45, "PBEsol": 1.36}, "initial-state_part_in_r²SCAN_eV": 1.04, "final-state_part_in_r²SCAN_eV": 0.37}], "in_r²SCAN": {"bader_charge_without_and_with_the_hole_e": [-1.49, -0.99], "correction_for_the_hole's_images_already_included_eV": 2.89}}, {"line": "Al 2p3/2", "atom": "Al7", "which_is": "surface Al bonded to 4 O, and to O of the species", "atoms_like_it_with_itself": 1, "bond_lengths_ang": {"O": [1.83, 1.85, 1.87, 1.89], "species O": [1.78]}, "height_over_the_clean_face's_outermost_heavy_atom_ang": -1.6, "binding_energy_eV": {"r²SCAN": 79.6, "HSE06": 79.58, "PBEsol": 79.33}, "shifts": [{"from": "the substrate's own line", "eV": {"r²SCAN": 0.4, "HSE06": 0.42, "PBEsol": 0.39}, "initial-state_part_in_r²SCAN_eV": 0.28, "final-state_part_in_r²SCAN_eV": 0.12}], "in_r²SCAN": {"bader_charge_without_and_with_the_hole_e": [2.5, 2.96], "correction_for_the_hole's_images_already_included_eV": 2.86}}, {"line": "O 1s", "atom": "O8", "which_is": "surface O bonded to H and 2 Al", "atoms_like_it_with_itself": 1, "bond_lengths_ang": {"H": [1.0], "Al": [1.78, 1.82]}, "hydrogen_bonds": ["donated to O, 1.70 Å from the H"], "height_over_the_clean_face's_outermost_heavy_atom_ang": -2.5, "binding_energy_eV": {"r²SCAN": 537.65, "HSE06": 537.64, "PBEsol": 537.55}, "shifts": [{"from": "the substrate's own line", "eV": {"r²SCAN": 1.61, "HSE06": 1.64, "PBEsol": 1.51}, "initial-state_part_in_r²SCAN_eV": 1.05, "final-state_part_in_r²SCAN_eV": 0.56}], "in_r²SCAN": {"bader_charge_without_and_with_the_hole_e": [-1.54, -0.92], "correction_for_the_hole's_images_already_included_eV": 2.78}}, {"line": "Al 2p3/2", "atom": "Al9", "which_is": "surface Al bonded to 5 O, and to O of the species", "atoms_like_it_with_itself": 1, "bond_lengths_ang": {"O": [1.84, 1.85, 1.92, 1.93, 2.26], "species O": [1.85]}, "height_over_the_clean_face's_outermost_heavy_atom_ang": -1.8, "binding_energy_eV": {"r²SCAN": 79.74, "HSE06": 79.72, "PBEsol": 79.43}, "shifts": [{"from": "the substrate's own line", "eV": {"r²SCAN": 0.54, "HSE06": 0.56, "PBEsol": 0.49}, "initial-state_part_in_r²SCAN_eV": 0.5, "final-state_part_in_r²SCAN_eV": 0.04}], "in_r²SCAN": {"bader_charge_without_and_with_the_hole_e": [2.51, 2.95], "correction_for_the_hole's_images_already_included_eV": 2.85}}], "agreement_of_the_functionals": {"shifts_whose_sign_they_agree_on": 11, "shifts_whose_sign_they_disagree_on": 0, "other_shifts_within_0.1_eV_of_zero_in_one_or_more": 1, "their_mean_span": "0.07 eV, or 11% of the shifts' mean size"}, "clean_face's_top_atoms'_binding_energies_in_r²SCAN_eV": ["O bonded to H and 2 Al, 1.3 Å deep: 537.32", "O bonded to H and 2 Al, 2.4 Å deep: 537.54", "Al bonded to 5 O, 1.4 Å deep: 79.40", "Al bonded to 5 O, 3.2 Å deep: 79.84", "O bonded to H and Al, 0.0 Å deep: 536.31", "O bonded to H and Al, 0.5 Å deep: 537.19", "O bonded to H and 3 Al, 2.9 Å deep: 537.35", "Al bonded to 6 O, 2.8 Å deep: 79.67", "O bonded to 3 Al, 2.8 Å deep: 535.97", "O bonded to 3 Al, 2.8 Å deep: 536.76", "Al bonded to 4 O, 3.0 Å deep: 79.31", "O bonded to 2 Al, 2.5 Å deep: 535.84"], "structure": {"about": "In Å, with z along the outward normal. The atoms with lines are numbered, and the rest of the species and the slab's nearest atoms follow.", "cell_ang": [[10.363, 0.0, 0.0], [-0.074, 10.699, 0.0], [0.0, 0.0, 26.0]], "atoms": ["Hf1 0.00 0.00 0.00", "O2 -2.33 0.15 0.07", "O3 0.38 -2.19 -0.21", "C4 -0.44 -0.21 3.12", "O5 0.38 1.84 0.74", "O6 -0.92 1.54 -1.38", "Al7 -0.64 -2.76 -1.56", "O8 3.02 -1.60 -2.45", "Al9 -2.41 0.37 -1.76", "C 1.32 -2.92 0.56", "H 2.31 -2.48 0.46", "H 1.02 -2.89 1.61", "H 1.36 -3.96 0.22", "C 1.21 2.22 1.82", "H 0.64 2.82 2.54", "H 2.04 2.83 1.45", "H 1.61 1.35 2.35", "O -0.04 -0.60 1.84", "H -1.29 -0.82 3.46", "H -0.73 0.84 3.16", "H 0.38 -0.37 3.84", "C -3.04 0.96 0.99", "H -2.87 0.62 2.01", "H -2.73 2.02 0.92", "H -4.12 0.90 0.78", "H -1.14 2.39 -0.92", "H 2.08 -1.96 -2.44", "Al 3.97 -2.71 -3.47", "Al 2.60 0.17 -2.55", "Al 0.00 1.73 -2.95", "O -1.21 -1.03 -1.76", "O -0.34 -4.49 -2.14", "O -3.92 -0.57 -2.29", "O 0.53 -2.40 -2.97", "O -2.17 -3.67 -0.90", "O -3.44 1.88 -2.32", "O 2.09 0.16 -0.64", "O -1.38 0.68 -3.76", "H 1.34 2.63 -1.15", "O 3.34 3.30 -0.52", "H -0.77 4.05 0.22", "H 4.12 2.98 -0.07", "H -2.92 -3.29 -0.44", "H 2.59 0.79 -0.12", "O -1.10 3.35 -3.29", "O 0.86 0.17 -2.81", "Al -0.39 -0.94 -3.51", "Al -4.78 0.88 -2.90", "O 2.74 -3.84 -3.91"]}, "run_times": ["the ground state of a slab in VASP, in PBEsol and then r²SCAN and then HSE06, with its answer to a field (132 atoms): 811 s on 16 vCPUs (Intel Xeon).", "a core hole of a slab in VASP, in PBEsol and then r²SCAN and then HSE06, 9 runs (132 atoms): 615 to 846 s each on 16 vCPUs (AMD EPYC)."]}